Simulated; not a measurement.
{"film": "amorphous Ga–Zn oxide (Ga:Zn = 5:1)", "defect": "one added H", "method": "Plane-wave PAW DFT in VASP 6.6.1, with the potentials In_d, Ga_d_GW, Zn, O and H, at 450 eV, in a periodic amorphous cell of about 72 metal atoms, made self-consistent at the one k-point (¼, ¼, ¼). Each run begins with a rough one in PBEsol, which in a charged cell gives a BRMIX warning, as it starts from neutral atoms. Every run is a single point at a structure that r²SCAN relaxed in our DFT code, in a cell that a learned potential had quenched. A defect's structure is a minimum from a search about one site. It needn't be the lowest there, nor its charge the stable one. The cell has one defect for about 100 O, and a uniform background cancels any charge. Its O are matched to the perfect film's by the least movement, which also names any vacant site, and a distance from the defect is from the nearest of that site and its H. The O K edge is the absorption of X-rays by one O's 1s electron, in the dipole approximation, as the mean of three polarisations. The cell is made self-consistent, without spin, with a whole 1s electron or half of one taken from that O and from the cell, in the meta-GGA r²SCAN or LAK. With that density held, the empty levels are found at four special k-points. A line's energy is its level, plus the cost in total energy of the whole hole in the same functional, plus one constant for each method, which puts crystalline ZnO's highest peak at 537.6 eV, the median of seven published spectra, which span 1.1 eV. Lines are Gaussians, 1 eV wide at half height, and there are no vibrations or excitations of a second electron. Everything is for 528 to 548 eV. The edge is where the cross-section first reaches 0.25 Mb, the mean energy is weighted by it, and a peak is a maximum that stands out by 3% of the highest. An initial-state shift is the depth of r²SCAN's 1s level with no hole, less the mean in the perfect cell. For that, the levels of the half of the atoms that lie furthest from the defect are aligned with the perfect cell's. The O is the hydroxyl's, or at a vacancy the one within 4 Å whose level the vacancy changes most, up or down. It's compared with the O at the same site of the perfect film. A film's spectrum would be the mean over all its O. The initial-state shifts aren't corrected for the charged defect's periodic images or background. In, Ga and Zn count as bonded to O within 2.65, 2.35 and 2.5 Å, and to H within 2.45, 2.2 and 2.25, and H to O within 1.3.", "film's_making": "The film is modelled by 8 cubic, periodic and stoichiometric cells of 174 atoms, with no surface and no hydrogen of their own. A learned potential cooled each from a melt, at 10 K/ps from 1,900 to 700 K, at no pressure. r²SCAN relaxed the cells to zero pressure, though a cube keeps a shear stress of about 1 GPa, and aged them: it put a vacancy (neutral, and +2) or a proton at each O, or a hydride beside each metal atom, relaxed, undid that and relaxed again, and kept any form that was over 0.04 eV lower with no O–O or metal–metal bond. A wider search can still find lower ones. A sputtered or ALD film isn't made so, and its structure may differ.", "known_errors": "At three sites in r²SCAN with a whole hole, a 3×3×3 mesh in place of the four k-points changed the cross-section by 1% on average, and moved the edge and peaks by at most 0.1 eV, though a faint peak can come or go. No larger cell was tried, and no second code has repeated a spectrum.", "lab_check": "Six measured peaks of crystalline β-Ga₂O₃, In₂O₃ and Mg(OH)₂ were compared with our nearest ones. On the scale that we had fixed beforehand, from the highest peaks of ZnO and MgO, r²SCAN's with a whole hole were 1.0 eV off on average, or 30% of the peaks' spacing, which misses our bar of 15%. That matched different peaks of MgO, so after seeing the spectra we set the scale here on ZnO alone. On it the miss is 0.5 eV (15%) with a whole hole in either functional, which is no fresh test. Half a hole does as well on the oxides, but gives no separate first peak in the hydroxide. The heights weren't checked, and we found no measured spectrum of a film like these or of a defect.", "series": "O K edges: added H atoms in amorphous Ga–Zn oxide (Ga:Zn = 5:1)", "cell": {"name": "cell 7, site 167", "atoms_with_no_defect": "Ga60 Zn12 O102", "side_Å": 12.86, "film's_density_g/cm³": 5.2}, "charge": "+1", "hydrogen_is": "a hydroxyl", "atoms_within_4_Å_of_the_defect_or_described_below,_by_their_numbers_in_this_cell,_xyz_in_Å": "H 174: 0.00 0.00 0.00; O 143: -0.31 -0.52 -0.75; O 163: 1.78 -0.63 1.51; Ga 42: 1.09 -1.14 -1.88; Ga 25: -2.13 -0.26 -1.24; O 118: -1.17 -1.16 1.94; O 89: 1.84 1.89 -0.19; O 169: -2.49 1.23 -0.26; Ga 27: 0.53 -1.88 2.02; O 80: 2.73 -0.88 -1.11; Zn 60: -2.53 0.60 1.68; Zn 71: 2.35 1.33 1.81; Ga 10: 3.18 0.89 -0.86; O 77: 0.89 -0.10 -3.39; O 170: 0.52 -2.83 -2.05; O 160: -1.81 0.28 -3.06; O 138: 0.80 -3.37 0.94; Zn 68: -0.48 -3.66 -0.51; Ga 57: 3.40 -1.30 0.82; Ga 49: -0.45 1.56 -3.37; Ga 58: -2.53 -2.32 1.53; O 117: 1.06 2.55 2.56; O 95: -1.78 2.36 2.33; O 167: -3.58 -0.95 0.93; Ga 19: 1.49 3.47 -1.09; O 87: -2.26 -3.23 -0.04", "O": "atom 143", "is": "a hydroxyl's O", "neighbours_(and_how_many_O_each_metal_has)": "Ga at 1.90 Å (4 O), Ga at 1.90 Å (4 O); H at 0.969 Å", "from_the_defect_Å": 0.97, "in_the_perfect_film": "Ga at 1.81 Å (4 O), Ga at 1.83 Å (4 O), Zn at 2.27 Å (5 O)", "moved_from_there_Å": 0.47, "initial-state_shift_in_r²SCAN_eV": 1.4, "of_which_the_change_from_the_perfect_film_eV": 1.91, "absorption_in_the_perfect_film": {"cross-section_in_Mb_at_every_0.5_eV_from_528_eV": {"r²SCAN, whole hole": "0.00 0.00 0.00 0.00 0.00 0.01 0.04 0.11 0.22 0.37 0.61 0.81 0.85 0.94 1.04 0.94 0.90 1.01 0.99 0.81 0.78 0.79 0.72 0.66 0.57 0.50 0.47 0.40 0.32 0.28 0.25 0.24 0.27 0.28 0.27 0.28 0.31 0.34 0.34 0.33 0.36", "r²SCAN, half a hole": "0.00 0.00 0.00 0.00 0.00 0.01 0.05 0.11 0.19 0.31 0.45 0.58 0.69 0.83 0.94 0.97 1.07 1.16 1.08 1.06 1.14 1.08 0.99 0.90 0.76 0.74 0.69 0.54 0.43 0.37 0.33 0.34 0.34 0.32 0.31 0.34 0.37 0.37 0.35 0.36 0.41", "LAK, whole hole": "0.00 0.00 0.00 0.00 0.00 0.01 0.05 0.13 0.23 0.38 0.61 0.78 0.82 0.95 1.03 0.90 0.86 0.96 0.94 0.80 0.77 0.76 0.70 0.63 0.54 0.48 0.45 0.38 0.31 0.27 0.24 0.23 0.26 0.28 0.26 0.28 0.31 0.33 0.33 0.32 0.35"}, "peaks_in_eV_(and_Mb)": {"r²SCAN, whole hole": "535.0 (1.04), 536.7 (1.03)", "r²SCAN, half a hole": "536.5 (1.16), 538.0 (1.14)", "LAK, whole hole": "534.9 (1.03), 536.7 (0.98)"}, "edge_eV": {"r²SCAN, whole hole": 532.14, "r²SCAN, half a hole": 532.27, "LAK, whole hole": 532.09}, "mean_energy_eV": {"r²SCAN, whole hole": 538.3, "r²SCAN, half a hole": 538.75, "LAK, whole hole": 538.26}}, "absorption_with_the_defect": {"cross-section_in_Mb_at_every_0.5_eV_from_528_eV": {"r²SCAN, whole hole": "0.00 0.00 0.00 0.00 0.00 0.00 0.00 0.00 0.00 0.00 0.00 0.02 0.07 0.18 0.46 0.95 1.54 1.88 1.47 1.02 0.86 0.89 1.01 1.08 0.92 0.71 0.63 0.60 0.54 0.49 0.48 0.46 0.40 0.37 0.38 0.36 0.33 0.34 0.37 0.37 0.40", "r²SCAN, half a hole": "0.00 0.00 0.00 0.00 0.00 0.00 0.00 0.00 0.00 0.00 0.01 0.02 0.07 0.15 0.30 0.47 0.59 0.80 1.17 1.25 1.14 1.16 1.22 1.27 1.24 1.09 0.95 0.85 0.78 0.76 0.75 0.66 0.56 0.50 0.47 0.43 0.40 0.40 0.43 0.45 0.46", "LAK, whole hole": "0.00 0.00 0.00 0.00 0.00 0.00 0.00 0.00 0.00 0.00 0.00 0.03 0.08 0.20 0.51 1.09 1.72 1.76 1.23 0.93 0.82 0.82 0.94 1.04 0.91 0.72 0.64 0.61 0.55 0.49 0.46 0.44 0.38 0.37 0.37 0.35 0.32 0.33 0.36 0.37 0.39"}, "peaks_in_eV_(and_Mb)": {"r²SCAN, whole hole": "536.4 (1.88), 539.4 (1.08)", "r²SCAN, half a hole": "537.3 (1.27), 539.6 (1.28)", "LAK, whole hole": "536.2 (1.85), 539.5 (1.04)"}, "edge_eV": {"r²SCAN, whole hole": 534.67, "r²SCAN, half a hole": 534.86, "LAK, whole hole": 534.63}, "mean_energy_eV": {"r²SCAN, whole hole": 539.65, "r²SCAN, half a hole": 540.52, "LAK, whole hole": 539.61}}, "change_from_the_perfect_film_eV": {"edge": {"r²SCAN, whole hole": 2.53, "r²SCAN, half a hole": 2.59, "LAK, whole hole": 2.54}, "mean energy": {"r²SCAN, whole hole": 1.35, "r²SCAN, half a hole": 1.77, "LAK, whole hole": 1.34}}, "run_times": ["r²SCAN ground state, with core levels and field gradients, in VASP, 2 runs (174 to 175 atoms): 584 to 826 s each on 16 vCPUs (AMD EPYC).", "r²SCAN single point with a core hole, and its absorption at that density, in VASP, 2 runs (174 to 175 atoms): 1,698 to 1,806 s each on 16 vCPUs (Intel Xeon).", "r²SCAN single point with half a core hole, and its absorption at that density, in VASP, 2 runs (174 to 175 atoms): 1,533 to 1,885 s each on 16 vCPUs (AMD EPYC, Intel Xeon).", "LAK single point with a core hole, and its absorption at that density, in VASP, 2 runs (174 to 175 atoms): 1,302 to 1,755 s each on 16 vCPUs (AMD EPYC, Intel Xeon).", "LAK ground state, with core levels and field gradients, in VASP, 2 runs (174 to 175 atoms): 452 to 458 s each on 16 vCPUs (Intel Xeon)."]}